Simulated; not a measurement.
{"formula": "Rb4U5O16Cl2", "space_group": "P2_1/c", "property": "refractive index and optical absorption", "method": {"name": "r²SCAN by independent particles, moved to HSE06's gap, without excitons, local fields, phonons or spin–orbit coupling", "program": "dft", "known_error": "In our tests on 54 crystals with direct gaps over 1.2 eV, it missed the refractive index measured below the gap by 3% on average, while Abbe numbers were about a quarter too high, and absorption near the edge was often only half the measured."}, "notes": ["The onsets share the error of HSE06's gap.", "The remaining notes are on the crystal's structure and ground state.", "Where empty 5f levels set the gap, that in r²SCAN can be far narrower than a hybrid functional's, and we haven't tested it against measurement.", "With spin–orbit coupling a gap in r²SCAN is usually too narrow, so it needn't be nearer the real one than the gap without."], "caution": "Some of these results are doubtful; see the notes after them.", "values": {"refractive_index_at_long_wavelengths": 1.87, "electronic_permittivity": 3.49, "refractive_index_at_589_nm": 1.91, "refractive_index_at_589_nm_by_polarisation": {"at 8° from a": 1.9, "nearly perpendicular to the ab plane": 1.91, "along b": 1.92}, "birefringence_at_long_wavelengths": 0.02, "birefringence_at_589_nm": 0.02, "abbe_number": 25, "onset_of_direct_absorption_at_1_per_μm_eV": 4.0, "onset_above_band_gap_eV": 0.54, "onset_of_direct_absorption_at_10_per_μm_eV": 4.32, "direct_absorption_at_589_nm_per_μm": 0, "efficiency_of_an_ideal_solar_cell_0.5_μm_thick_by_direct_absorption_percent": 0.1}, "structure": {"cell": {"a": 10.298, "b": 7.018, "c": 15.75, "beta": 115.87}, "sites": [["Rb", "4e", 0.11, 0.1296, 0.3], ["Rb", "4e", 0.4776, 0.7375, 0.9837], ["U", "2a", 0, 0, 0], ["U", "4e", 0.1949, 0.0298, 0.5963], ["U", "4e", 0.4324, 0.5144, 0.7217], ["O", "4e", 0.013, 0.7031, 0.0181], ["O", "4e", 0.1177, 0.0542, 0.6799], ["O", "4e", 0.169, 0.0434, 0.1118], ["O", "4e", 0.26, 0.0196, 0.5048], ["O", "4e", 0.359, 0.6739, 0.1854], ["O", "4e", 0.3757, 0.001, 0.3173], ["O", "4e", 0.3848, 0.2005, 0.6856], ["O", "4e", 0.488, 0.5242, 0.6267], ["Cl", "4e", 0.1658, 0.5323, 0.4063]], "relaxed_in": "r²SCAN", "starting_structure": "a measured one from the Crystallography Open Database"}, "ground_state": {"method": "r²SCAN", "program": "dft", "energy_above_hull_meV_per_atom": 0, "magnetic_order": "none"}, "notes_on_the_results": {"notes": ["Every transition is moved up by 1.79 eV, which makes the least direct gap 3.47 eV, as in HSE06. The band gap in HSE06 is 3.45 eV, and without phonons nothing is absorbed between the two.", "The transition across r²SCAN's least direct gap, at Γ, is forbidden or nearly so: its Kane energy 2|p|²/m is under 0.01 eV. No transition at that point up to 3.0 eV higher has a mean Kane energy of 1 eV.", "Direct absorption that is under 1 per μm, but can still matter in a thick piece, begins at the least direct gap of 3.47 eV.", "Some polarisation reaches 1 per μm at 3.97 eV, and at 4.79 eV all of them do, a spread of 0.81 eV. The first polarisation lies along b and the last at 19° from c, 90° apart.", "Up to 10 eV, the mean ε₂, smoothed by 0.1 eV, has peaks of 2.6 at 5.2 eV, 2.7 at 8.8 eV and 2.3 at 9.7 eV.", "The shift exceeds the gap that it corrects, so the strength of the absorption near the edge is uncertain. With an empty 5f shell, the real absorption can begin far under HSE06's gap. UO₃'s begins about 1 eV under it (Wei et al., Chem. Sci. 16, 6744, 2025), and uranyl salts absorb from 2.5 eV (Skrodzki et al., Sci. Rep. 8, 11629, 2018), though our HSE06 gives UO₂F₂ a gap of 5.0 eV. If p, d or f levels of uranium form a band edge, spin–orbit coupling mixes them, which can brighten a weak or forbidden transition, though not one that parity forbids, and can shrink the spread between polarisations. r²SCAN misplaces the f levels of uranium, so the transitions from or to them are unreliable.", "Spin–orbit coupling, which is left out, narrows the least direct gap by 0.40 eV, and may move the onsets by as much. A solar cell's efficiency could be far from this one.", "A uranyl group also absorbs light from about 2.5 eV (Skrodzki et al., 2018, Sci. Rep. 8, 11629), by an excitation within the group, which a band gap leaves out.", "The remaining notes are on the crystal's structure and ground state.", "The ground state's band edges weren't searched for again with spin–orbit coupling, so its gap with that may be too wide."]}, "run_times": {"this_property": ["HSE06 single point with band energies (54 atoms, 9 k-points, bands at 7 k-points): 11 min on 32 vCPUs (Intel Xeon).", "r²SCAN single point with independent-particle optics (54 atoms, 18 k-points, 535 bands, k·p interpolation between the k-points): 3.7 min on 16 vCPUs (Intel Xeon).", "r²SCAN single point with independent-particle optics (54 atoms, 18 k-points, 1 k-point for the optics, 204 empty bands): 2.3 min on 16 vCPUs (Intel Xeon).", "Together these used 7.2 vCPU-hours."]}}